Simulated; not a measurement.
{"formula": "Ti4SnO10", "space_group": "P-1", "property": "infrared spectrum", "method": {"name": "r²SCAN, from the harmonic vibrations at Γ and the Born charges", "program": "dft", "known_error": "In our tests of r²SCAN on 200 measured infrared and Raman lines of 41 crystals, half of the frequencies were within 1.6% and nine in ten within 7%, soft ones worst, but no intensity was compared with a measurement."}, "notes": ["By symmetry, the optical modes are 42Ag, seen in Raman spectra alone; and 45Au, seen in infrared spectra alone.", "Only a few kinds of bond are examined in naming a mode's motion, so it may also stretch others.", "The lines are at their harmonic, transverse frequencies, and a negative one is imaginary. Stability away from Γ wasn't calculated. Intensities are areas, averaged over directions and for a mole of the formula as it's written. A relative one has the largest as 100, and is null where symmetry forbids the line. Only the main shares of the kinetic energy are given.", "The values leave out spin–orbit coupling.", "The remaining notes are on the crystal's structure and ground state.", "The gap in r²SCAN is typically 20 to 30% too narrow, by our tests."], "caution": "Some of these results are doubtful; see the notes after them.", "structure": {"cell": {"a": 4.641, "b": 5.525, "c": 12.885, "alpha": 101.91, "beta": 90.05, "gamma": 90.03}, "sites": [["Ti", "1a", 0, 0, 0], ["Ti", "1e", 0.5, 0.5, 0], ["Ti", "2i", 0.0006, 0.5774, 0.4009], ["Ti", "2i", 0.4835, 0.9136, 0.5986], ["Ti", "2i", 0.4972, 0.2968, 0.1996], ["Sn", "2i", 0.0023, 0.7988, 0.2011], ["O", "2i", 0.1949, 0.3458, 0.4625], ["O", "2i", 0.1959, 0.1449, 0.6542], ["O", "2i", 0.2004, 0.5324, 0.265], ["O", "2i", 0.1998, 0.7443, 0.0555], ["O", "2i", 0.1988, 0.9362, 0.8642], ["O", "2i", 0.3018, 0.2481, 0.0624], ["O", "2i", 0.2985, 0.6488, 0.6614], ["O", "2i", 0.3084, 0.8442, 0.4604], ["O", "2i", 0.3179, 0.0449, 0.2625], ["O", "2i", 0.3171, 0.4443, 0.8607]], "relaxed_in": "r²SCAN", "starting_structure": "a calculated one from the Materials Project"}, "values": {"infrared_active_lines": 45, "strongest_line_cm-1": null, "as_calculated_for_the_unstable_structure": {"strongest_line_cm-1": null, "its_intensity_km_per_mol": null, "total_intensity_km_per_mol": 30080, "highest_polar_longitudinal_frequency_cm-1": 809, "lines": [{"frequency_cm-1": -97, "symmetry": "Au", "relative_intensity": 41, "raman_active": false, "kinetic_energy": "Ti 87%", "motion": "stretches Ti–O"}, {"frequency_cm-1": -49, "symmetry": "Au", "relative_intensity": 100, "raman_active": false, "kinetic_energy": "Ti 77%, O 16%", "motion": "stretches Ti–O"}, {"frequency_cm-1": 61, "symmetry": "Au", "relative_intensity": 35, "raman_active": false, "kinetic_energy": "Ti 88%"}, {"frequency_cm-1": 62, "symmetry": "Ag", "relative_intensity": null, "raman_active": true, "kinetic_energy": "Ti 97%"}, {"frequency_cm-1": 68, "symmetry": "Au", "relative_intensity": 44, "raman_active": false, "kinetic_energy": "Ti 85%"}, {"frequency_cm-1": 96, "symmetry": "Ag", "relative_intensity": null, "raman_active": true, "kinetic_energy": "Ti 47%, Sn 41%"}, {"frequency_cm-1": 110, "symmetry": "Ag", "relative_intensity": null, "raman_active": true, "kinetic_energy": "Ti 52%, Sn 35%"}, {"frequency_cm-1": 123, "symmetry": "Au", "relative_intensity": 2, "raman_active": false, "kinetic_energy": "Ti 77%"}, {"frequency_cm-1": 129, "symmetry": "Ag", "relative_intensity": null, "raman_active": true, "kinetic_energy": "Ti 46%, Sn 42%"}, {"frequency_cm-1": 132, "symmetry": "Au", "relative_intensity": 11, "raman_active": false, "kinetic_energy": "Ti 56%, Sn 28%, O 16%"}, {"frequency_cm-1": 142, "symmetry": "Ag", "relative_intensity": null, "raman_active": true, "kinetic_energy": "O 94%"}, {"frequency_cm-1": 150, "symmetry": "Au", "relative_intensity": 36, "raman_active": false, "kinetic_energy": "Ti 84%"}, {"frequency_cm-1": 153, "symmetry": "Ag", "relative_intensity": null, "raman_active": true, "kinetic_energy": "Ti 73%, Sn 20%"}, {"frequency_cm-1": 170, "symmetry": "Ag", "relative_intensity": null, "raman_active": true, "kinetic_energy": "Sn 46%, Ti 34%, O 20%"}, {"frequency_cm-1": 174, "symmetry": "Au", "relative_intensity": 87, "raman_active": false, "kinetic_energy": "O 69%, Ti 17%"}, {"frequency_cm-1": 180, "symmetry": "Au", "relative_intensity": 3, "raman_active": false, "kinetic_energy": "O 91%"}, {"frequency_cm-1": 187, "symmetry": "Ag", "relative_intensity": null, "raman_active": true, "kinetic_energy": "O 87%"}, {"frequency_cm-1": 192, "symmetry": "Au", "relative_intensity": 36, "raman_active": false, "kinetic_energy": "O 65%, Ti 29%"}, {"frequency_cm-1": 214, "symmetry": "Au", "relative_intensity": 39, "raman_active": false, "kinetic_energy": "O 62%, Sn 32%"}, {"frequency_cm-1": 221, "symmetry": "Ag", "relative_intensity": null, "raman_active": true, "kinetic_energy": "Ti 56%, O 25%, Sn 19%"}, {"frequency_cm-1": 228, "symmetry": "Au", "relative_intensity": 45, "raman_active": false, "kinetic_energy": "O 63%, Sn 30%"}, {"frequency_cm-1": 239, "symmetry": "Ag", "relative_intensity": null, "raman_active": true, "kinetic_energy": "O 93%"}, {"frequency_cm-1": 240, "symmetry": "Au", "relative_intensity": 6, "raman_active": false, "kinetic_energy": "O 70%, Ti 28%"}, {"frequency_cm-1": 245, "symmetry": "Au", "relative_intensity": 85, "raman_active": false, "kinetic_energy": "O 66%, Ti 25%"}, {"frequency_cm-1": 252, "symmetry": "Au", "relative_intensity": 15, "raman_active": false, "kinetic_energy": "Ti 59%, O 40%"}, {"frequency_cm-1": 255, "symmetry": "Ag", "relative_intensity": null, "raman_active": true, "kinetic_energy": "O 91%"}, {"frequency_cm-1": 264, "symmetry": "Ag", "relative_intensity": null, "raman_active": true, "kinetic_energy": "O 69%, Ti 26%"}, {"frequency_cm-1": 269, "symmetry": "Ag", "relative_intensity": null, "raman_active": true, "kinetic_energy": "O 88%"}, {"frequency_cm-1": 274, "symmetry": "Au", "relative_intensity": 0, "raman_active": false, "kinetic_energy": "O 91%"}, {"frequency_cm-1": 278, "symmetry": "Ag", "relative_intensity": null, "raman_active": true, "kinetic_energy": "Ti 53%, O 34%"}, {"frequency_cm-1": 289, "symmetry": "Au", "relative_intensity": 11, "raman_active": false, "kinetic_energy": "O 53%, Ti 44%"}, {"frequency_cm-1": 302, "symmetry": "Ag", "relative_intensity": null, "raman_active": true, "kinetic_energy": "O 97%"}, {"frequency_cm-1": 305, "symmetry": "Au", "relative_intensity": 1, "raman_active": false, "kinetic_energy": "O 79%, Ti 18%"}, {"frequency_cm-1": 308, "symmetry": "Ag", "relative_intensity": null, "raman_active": true, "kinetic_energy": "O 97%"}, {"frequency_cm-1": 314, "symmetry": "Au", "relative_intensity": 5, "raman_active": false, "kinetic_energy": "O 74%, Ti 25%"}, {"frequency_cm-1": 321, "symmetry": "Au", "relative_intensity": 3, "raman_active": false, "kinetic_energy": "O 50%, Ti 48%"}, {"frequency_cm-1": 329, "symmetry": "Ag", "relative_intensity": null, "raman_active": true, "kinetic_energy": "Ti 72%"}, {"frequency_cm-1": 330, "symmetry": "Ag", "relative_intensity": null, "raman_active": true, "kinetic_energy": "Ti 68%, O 19%"}, {"frequency_cm-1": 335, "symmetry": "Au", "relative_intensity": 0, "raman_active": false, "kinetic_energy": "O 60%, Ti 37%"}, {"frequency_cm-1": 356, "symmetry": "Au", "relative_intensity": 2, "raman_active": false, "kinetic_energy": "Ti 48%, O 44%"}, {"frequency_cm-1": 361, "symmetry": "Au", "relative_intensity": 3, "raman_active": false, "kinetic_energy": "Ti 50%, O 44%"}, {"frequency_cm-1": 371, "symmetry": "Au", "relative_intensity": 9, "raman_active": false, "kinetic_energy": "O 66%, Ti 30%"}, {"frequency_cm-1": 373, "symmetry": "Ag", "relative_intensity": null, "raman_active": true, "kinetic_energy": "O 88%"}, {"frequency_cm-1": 389, "symmetry": "Au", "relative_intensity": 0, "raman_active": false, "kinetic_energy": "O 94%"}, {"frequency_cm-1": 392, "symmetry": "Ag", "relative_intensity": null, "raman_active": true, "kinetic_energy": "O 85%", "motion": "stretches Ti–O"}, {"frequency_cm-1": 399, "symmetry": "Au", "relative_intensity": 0, "raman_active": false, "kinetic_energy": "O 83%, Ti 17%", "motion": "stretches Ti–O"}, {"frequency_cm-1": 400, "symmetry": "Ag", "relative_intensity": null, "raman_active": true, "kinetic_energy": "O 92%"}, {"frequency_cm-1": 410, "symmetry": "Au", "relative_intensity": 3, "raman_active": false, "kinetic_energy": "O 84%, Ti 15%", "motion": "stretches Ti–O"}, {"frequency_cm-1": 413, "symmetry": "Ag", "relative_intensity": null, "raman_active": true, "kinetic_energy": "O 94%"}, {"frequency_cm-1": 426, "symmetry": "Ag", "relative_intensity": null, "raman_active": true, "kinetic_energy": "O 100%"}, {"frequency_cm-1": 429, "symmetry": "Au", "relative_intensity": 8, "raman_active": false, "kinetic_energy": "O 91%", "motion": "stretches Ti–O"}, {"frequency_cm-1": 438, "symmetry": "Ag", "relative_intensity": null, "raman_active": true, "kinetic_energy": "O 97%", "motion": "stretches Ti–O"}, {"frequency_cm-1": 440, "symmetry": "Au", "relative_intensity": 1, "raman_active": false, "kinetic_energy": "O 53%, Ti 43%"}, {"frequency_cm-1": 440, "symmetry": "Ag", "relative_intensity": null, "raman_active": true, "kinetic_energy": "O 79%, Ti 20%", "motion": "stretches Ti–O"}, {"frequency_cm-1": 446, "symmetry": "Au", "relative_intensity": 0, "raman_active": false, "kinetic_energy": "Ti 44%, O 44%"}, {"frequency_cm-1": 461, "symmetry": "Ag", "relative_intensity": null, "raman_active": true, "kinetic_energy": "O 65%, Ti 34%", "motion": "stretches Ti–O"}, {"frequency_cm-1": 466, "symmetry": "Au", "relative_intensity": 13, "raman_active": false, "kinetic_energy": "O 83%, Ti 16%", "motion": "stretches Ti–O"}, {"frequency_cm-1": 469, "symmetry": "Ag", "relative_intensity": null, "raman_active": true, "kinetic_energy": "O 97%"}, {"frequency_cm-1": 471, "symmetry": "Ag", "relative_intensity": null, "raman_active": true, "kinetic_energy": "O 96%", "motion": "stretches Ti–O"}, {"frequency_cm-1": 471, "symmetry": "Au", "relative_intensity": 2, "raman_active": false, "kinetic_energy": "O 94%"}, {"frequency_cm-1": 476, "symmetry": "Au", "relative_intensity": 9, "raman_active": false, "kinetic_energy": "O 79%, Ti 20%", "motion": "stretches Ti–O"}, {"frequency_cm-1": 478, "symmetry": "Ag", "relative_intensity": null, "raman_active": true, "kinetic_energy": "O 75%, Ti 25%", "motion": "stretches Ti–O"}, {"frequency_cm-1": 481, "symmetry": "Au", "relative_intensity": 29, "raman_active": false, "kinetic_energy": "O 77%, Ti 20%", "motion": "stretches Ti–O"}, {"frequency_cm-1": 487, "symmetry": "Ag", "relative_intensity": null, "raman_active": true, "kinetic_energy": "O 89%", "motion": "stretches Ti–O"}, {"frequency_cm-1": 494, "symmetry": "Ag", "relative_intensity": null, "raman_active": true, "kinetic_energy": "O 56%, Ti 39%"}, {"frequency_cm-1": 494, "symmetry": "Au", "relative_intensity": 22, "raman_active": false, "kinetic_energy": "O 81%, Ti 17%", "motion": "stretches Ti–O"}, {"frequency_cm-1": 507, "symmetry": "Au", "relative_intensity": 12, "raman_active": false, "kinetic_energy": "O 73%, Ti 26%", "motion": "stretches Ti–O"}, {"frequency_cm-1": 519, "symmetry": "Ag", "relative_intensity": null, "raman_active": true, "kinetic_energy": "O 88%", "motion": "stretches Ti–O"}, {"frequency_cm-1": 536, "symmetry": "Ag", "relative_intensity": null, "raman_active": true, "kinetic_energy": "O 82%, Ti 16%"}, {"frequency_cm-1": 537, "symmetry": "Au", "relative_intensity": 16, "raman_active": false, "kinetic_energy": "O 82%, Ti 16%", "motion": "stretches Ti–O"}, {"frequency_cm-1": 540, "symmetry": "Au", "relative_intensity": 10, "raman_active": false, "kinetic_energy": "O 74%, Ti 25%", "motion": "stretches Ti–O"}, {"frequency_cm-1": 581, "symmetry": "Au", "relative_intensity": 0, "raman_active": false, "kinetic_energy": "O 98%", "motion": "stretches Ti–O"}, {"frequency_cm-1": 584, "symmetry": "Ag", "relative_intensity": null, "raman_active": true, "kinetic_energy": "O 97%", "motion": "stretches Ti–O"}, {"frequency_cm-1": 592, "symmetry": "Ag", "relative_intensity": null, "raman_active": true, "kinetic_energy": "O 98%", "motion": "stretches Ti–O"}, {"frequency_cm-1": 602, "symmetry": "Au", "relative_intensity": 3, "raman_active": false, "kinetic_energy": "O 96%", "motion": "stretches Ti–O"}, {"frequency_cm-1": 609, "symmetry": "Ag", "relative_intensity": null, "raman_active": true, "kinetic_energy": "O 95%", "motion": "stretches Ti–O"}, {"frequency_cm-1": 639, "symmetry": "Ag", "relative_intensity": null, "raman_active": true, "kinetic_energy": "O 96%", "motion": "stretches Ti–O"}, {"frequency_cm-1": 640, "symmetry": "Au", "relative_intensity": 9, "raman_active": false, "kinetic_energy": "O 94%", "motion": "stretches Ti–O"}, {"frequency_cm-1": 684, "symmetry": "Au", "relative_intensity": 2, "raman_active": false, "kinetic_energy": "O 92%", "motion": "stretches Ti–O"}, {"frequency_cm-1": 684, "symmetry": "Ag", "relative_intensity": null, "raman_active": true, "kinetic_energy": "O 97%", "motion": "stretches Ti–O"}, {"frequency_cm-1": 698, "symmetry": "Ag", "relative_intensity": null, "raman_active": true, "kinetic_energy": "O 91%", "motion": "stretches Ti–O"}, {"frequency_cm-1": 700, "symmetry": "Au", "relative_intensity": 0, "raman_active": false, "kinetic_energy": "O 95%", "motion": "stretches Ti–O"}, {"frequency_cm-1": 745, "symmetry": "Ag", "relative_intensity": null, "raman_active": true, "kinetic_energy": "O 73%, Ti 24%", "motion": "stretches Ti–O"}, {"frequency_cm-1": 755, "symmetry": "Au", "relative_intensity": 0, "raman_active": false, "kinetic_energy": "O 69%, Ti 31%", "motion": "stretches Ti–O"}, {"frequency_cm-1": 772, "symmetry": "Ag", "relative_intensity": null, "raman_active": true, "kinetic_energy": "O 98%", "motion": "stretches Ti–O"}, {"frequency_cm-1": 779, "symmetry": "Au", "relative_intensity": 0, "raman_active": false, "kinetic_energy": "O 96%", "motion": "stretches Ti–O"}, {"frequency_cm-1": 802, "symmetry": "Ag", "relative_intensity": null, "raman_active": true, "kinetic_energy": "O 99%", "motion": "stretches Ti–O"}]}}, "ground_state": {"method": "r²SCAN", "program": "dft", "energy_above_hull_meV_per_atom": 30, "magnetic_order": "none"}, "notes_on_the_results": {"notes": ["The mode at 49i cm⁻¹ would give the strongest line if its frequency were real. The second strongest line, at 174 cm⁻¹, is 87% as strong as the strongest, so a small error could make them change places. No line or strength counts as a value, since the structure is unstable.", "The Born charges, as means over directions and each element's atoms, are 6.25 for Ti, 4.84 for Sn and −2.99 for O. A line's dipole needn't follow from the mean Born charges, since their principal values run from 4.47 to 7.83 for Ti and from −4.99 to −1.24 for O.", "An imaginary frequency means that in r²SCAN the crystal would distort along that vibration. Moving the atoms along the vibration at 97i cm⁻¹ would lower the space group to P1."]}, "run_times": {"this_property": ["r²SCAN DFPT Γ-point phonons, permittivity and Born charges with their ground state (30 atoms, 48 k-points, further k-points of its own for the field's response): 4.0 min on 16 vCPUs (AMD EPYC)."]}}